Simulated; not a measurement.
{"formula": "AgCuAl2O4", "space_group": "P-6m2", "property": "pair of antisites", "of": {"defect": "Ag and Cu on each other's sites", "charge": 0}, "method": {"name": "r²SCAN supercell, relaxed in a fixed cell", "program": "dft", "known_error": "It wasn't checked against measurement; in our tests larger cells changed it by up to 0.52 eV, and may change it by more where the two atoms aren't neighbours or leave their sites."}, "notes": ["Two nearby atoms of unlike elements, from among Ag, Al and Cu, were exchanged in a supercell of 128 atoms that repeats every 11.5 Å, and all atoms were relaxed in the fixed cell.", "Only the neutral defect was calculated, though in a crystal with a gap a charged one may cost less.", "The remaining notes are on the crystal's structure and ground state.", "r²SCAN binds monovalent Cu in oxides too weakly against divalent Cu and the metal, by about 0.1 eV for each Cu atom in our test against measurement. So it makes Cu₂O unstable against CuO and Cu, though the real one is stable.", "r²SCAN puts Cu's and Ag's filled d levels too high, so such a compound's gap is typically 0.8 to 1.5 eV too narrow, and can close."], "values": {"energy_to_exchange_two_nearby_atoms_eV": 0.32}, "structure": {"cell": {"a": 2.864, "c": 11.775}, "sites": [["Ag", "1a", 0, 0, 0], ["Cu", "1d", "1/3", "2/3", 0.5], ["Al", "2i", "2/3", "1/3", 0.2606], ["O", "2g", 0, 0, 0.1794], ["O", "2h", "1/3", "2/3", 0.3421]], "relaxed_in": "r²SCAN", "starting_structure": "a calculated one from the Open Quantum Materials Database"}, "ground_state": {"method": "r²SCAN", "program": "dft", "energy_above_hull_meV_per_atom": 27, "magnetic_order": "none"}, "notes_on_the_results": {"notes": ["The cheapest pair is Ag–Cu (6.12 Å), whose exchange takes 0.32 eV.", "The mean distance to the atoms that were nearest to each site goes from 2.11 to 1.93 Å with Cu on Ag's site (2 O) and from 1.86 to 2.03 Å with Ag on Cu's site (2 O).", "The crystal's gap in r²SCAN is 1.26 eV, and the swap leaves no level deep in it, and no free electrons or holes.", "A learned potential (PET-OMat) gave DFT its first guesses, and found no other low minimum by pushing the atoms around this pair, leaving aside any in which it goes back. Also relaxed: Ag–Cu (6.75 Å), 0.11 eV higher. Further pairs were relaxed only with that potential, which puts Al–Cu (3.27 Å) and Ag–Al (3.49 Å) higher, though it can misrank them."]}, "run_times": {"this_property": ["The learned potential PET-OMat, relaxations of a supercell with an antisite pair (128 atoms, 4 defect positions): 55 s on 16 vCPUs (AMD EPYC).", "r²SCAN relaxation in a fixed cell, 3 runs (128 atoms, 2×2×2 k-mesh): from 33 s (4 steps) to 46 s (5 steps) on 16 vCPUs (AMD EPYC), summing to 2.0 min.", "r²SCAN single point, 6 runs (128 atoms): from 55 s (2×2×2 k-mesh, spin-polarised) to 82 s (3×3×3 k-mesh) on 16 vCPUs (AMD EPYC), summing to 6.8 min.", "r²SCAN single point, 2 runs (8 atoms): 6 s (128 k-points) and 7 s (432 k-points) on 4 vCPUs (AMD EPYC).", "Together these used 2.6 vCPU-hours.", "Its runs, timed or not, include those on the perfect crystal."]}}